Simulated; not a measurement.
{"formula": "BaPd2P2", "space_group": "P4/mmm", "property": "Seebeck coefficient against doping and temperature", "of": {"carriers": "holes"}, "method": {"name": "Boltzmann equation at a constant relaxation time, on r²SCAN's bands with spin–orbit coupling", "program": "The DFT code and BoltzTraP2 26.3.1", "known_error": "In our tests on six undoped semimetals at 300 K, it had the wrong sign in four, and missed the measured coefficients by 9 to 177 μV/K. In later tests with the DFT code on ScAs and WSi₂, whose bands overlap by over 1 eV, it had the right signs, and missed their small coefficients by up to 7 μV/K. Our only test on a doped crystal whose bands overlap by over 0.1 eV in r²SCAN was Cu₃SbSe₄, which is really a semiconductor, and there it missed measured coefficients by up to 340 μV/K."}, "notes": ["Each mass is that of one parabolic band with as many holes and the same conductivity or Seebeck coefficient. Those are of the holes alone, and count the undoped crystal's own among them. The Seebeck mass is null where no such band was found.", "The values without an axis are for grains of all orientations side by side.", "While one sign of carrier conducts, the coefficient depends on how the relaxation time changes with energy, and not on its length. The second set of values has scattering in proportion to the density of states, which in doped crystals missed measurements by more, nearly always falling short, and sometimes had the wrong sign. Among undoped semimetals it had the measured sign in CoSi, NbP, NbAs, TaAs and ScAs, but on r²SCAN's bands not in Fe₂VAl.", "Doping only moves the Fermi level in the static crystal's bands, which is crude at 10²¹ per cm³. Phonon drag and polarons are left out, and whether the crystal can be so doped or so heated isn't calculated."], "caution": "Some of these results are doubtful; see the notes after them.", "values": {"net_doping_per_cm3": [1e+18, 1e+19, 1e+20, 1e+21], "seebeck_coefficient_microvolt_per_K": {"300 K": [-1, -1, -1, -5], "600 K": [-4, -4, -4, -10], "900 K": [-7, -7, -7, -12]}, "seebeck_coefficient_with_scattering_by_density_of_states_microvolt_per_K": {"300 K": [-3, -3, -4, -14], "600 K": [-11, -11, -12, -30], "900 K": [-20, -20, -21, -38]}, "seebeck_coefficient_by_axis_microvolt_per_K": {"a": {"300 K": [-1, -1, -1, -3], "600 K": [-3, -3, -4, -8], "900 K": [-6, -6, -6, -11]}, "c": {"300 K": [-1, -1, -1, -12], "600 K": [-7, -7, -8, -18], "900 K": [-11, -11, -12, -18]}}, "conductivity_over_relaxation_time_1e18_per_ohm_m_s": {"300 K": [410, 410, 410, 400], "600 K": [410, 410, 410, 390], "900 K": [400, 400, 400, 390]}, "conductivity_over_relaxation_time_by_axis_1e18_per_ohm_m_s": {"a": {"300 K": [490, 490, 490, 480], "600 K": [490, 490, 490, 470], "900 K": [480, 480, 480, 470]}, "c": {"300 K": [250, 250, 250, 240], "600 K": [240, 240, 240, 230], "900 K": [240, 240, 240, 230]}}, "undoped_seebeck_coefficient_microvolt_per_K": {"300 K": -1, "600 K": -4, "900 K": -7}, "undoped_seebeck_coefficient_with_scattering_by_density_of_states_microvolt_per_K": {"300 K": -3, "600 K": -11, "900 K": -20}, "undoped_seebeck_coefficient_by_axis_microvolt_per_K": {"a": {"300 K": -1, "600 K": -3, "900 K": -6}, "c": {"300 K": -1, "600 K": -7, "900 K": -11}}, "undoped_conductivity_over_relaxation_time_1e18_per_ohm_m_s": {"300 K": 410, "600 K": 410, "900 K": 400}, "undoped_conductivity_over_relaxation_time_by_axis_1e18_per_ohm_m_s": {"a": {"300 K": 490, "600 K": 490, "900 K": 480}, "c": {"300 K": 250, "600 K": 240, "900 K": 240}}, "undoped_carriers_of_each_sign_per_cm3": {"300 K": 4.9e+21, "600 K": 4.9e+21, "900 K": 4.9e+21}, "fermi_level_below_the_valence_band_top_eV": {"300 K": [1.68, 1.69, 1.69, 1.79], "600 K": [1.68, 1.68, 1.69, 1.78], "900 K": [1.67, 1.68, 1.68, 1.76]}, "conductivity_mass_in_electron_masses": {"300 K": [0.64, 0.64, 0.64, 0.68], "600 K": [0.64, 0.64, 0.65, 0.7], "900 K": [0.65, 0.66, 0.66, 0.7]}, "seebeck_mass_in_electron_masses": {"300 K": [null, null, null, null], "600 K": [0.26, 0.26, 0.24, null], "900 K": [0.27, 0.27, 0.26, 0.18]}, "overlap_of_these_bands_eV": 2.19}, "structure": {"cell": {"a": 4.277, "c": 5.727}, "sites": [["Ba", "1a", 0, 0, 0], ["Pd", "2e", 0, 0.5, 0.5], ["P", "2h", 0.5, 0.5, 0.2931]], "relaxed_in": "r²SCAN", "starting_structure": "a calculated one from the Materials Project"}, "ground_state": {"method": "r²SCAN", "program": "dft", "energy_above_hull_meV_per_atom": 0, "magnetic_order": "none"}, "notes_on_the_results": {"notes": ["The undoped crystal's own electrons and holes change the coefficient by 10 μV/K or more up to 10²¹ per cm³ at 300 K, up to 10²¹ at 600 K and up to 10²¹ at 900 K, and the second set's often at heavier doping and lower temperature too. Those values, of which some even have their sign reversed, hang on the overlap, and on giving electrons and holes the same relaxation time. r²SCAN can close a real gap.", "The bands have an overlap of 2.19 eV, against an overlap of 2.19 eV without spin–orbit coupling. A narrow gap or an overlap can change much with the method, and these results with it.", "Within 0.3 eV of their top, the valence bands have maxima at a point near k = (0.1, 0.1, 0) (one valley). Here k is in the reciprocal axes of the conventional cell. Valleys with a barrier of under 15 meV between them count as one.", "BoltzTraP2 interpolated the bands from 778 k-points that symmetry leaves distinct, and misses further points in and around the overlap by about 5 meV.", "If the real crystal has a gap, even HSE06 may leave it too narrow or closed, since the structure was relaxed without one, which can move the bonds that set it.", "The undoped values hang on the overlap, and the coefficient above all on the assumption that electrons and holes have the same relaxation time.", "No doping that was calculated gives the coefficient the carriers' own sign, so they have no power factor.", "The remaining notes are on the crystal's structure and ground state.", "Learned potentials relaxed some other structures of this formula and put them higher, and DFT didn't calculate them, so one may still be lower."]}, "run_times": {"this_property": ["r²SCAN+SOC single point with band energies, 4 runs (5 atoms, 490 k-points): from 11 s (bands at 48 k-points) to 25 s (bands at 253 k-points) on 16 vCPUs (AMD EPYC), summing to 78 s.", "BoltzTraP2, band interpolation and Boltzmann transport (5 atoms, 7 bands, 778 irreducible k-points): 32 s on 4 vCPUs (AMD EPYC).", "BoltzTraP2, band interpolation and search for valleys (5 atoms, 7 bands, 778 irreducible k-points): 26 s on 4 vCPUs (AMD EPYC).", "Together these used 25 vCPU-minutes."]}}